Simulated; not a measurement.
{"formula": "CoV2S6", "space_group": "C2/m", "property": "altermagnetism and spin splitting", "method": {"name": "r²SCAN+rVV10", "program": "dft", "known_error": "Its classing of a given order agreed with a second analysis for all 137 antiferromagnets in our tests, so it is as sure as the calculated order and structure."}, "notes": ["The remaining notes are on the crystal's structure and ground state.", "Without a U, r²SCAN+rVV10 can turn an insulating sulfide or selenide with moments into a metal, as r²SCAN did GaV₄S₈ in our tests, though most such metals had no gap in HSE06 either.", "r²SCAN+rVV10 can give a metal moments that are too large, or that the real one lacks, and can choose the wrong order."], "caution": "The crystal's structure or ground state is in some doubt; see the notes after the results.", "values": {"is_altermagnet": false, "largest_spin_moment_within_a_sphere_μB": 1.23}, "structure": {"cell": {"a": 11.784, "b": 3.083, "c": 9.565, "beta": 117.33}, "sites": [["Co", "2a", 0, 0, 0], ["V", "4i", 0.3231, 0, 0.7098], ["S", "4i", 0.0073, 0, 0.2326], ["S", "4i", 0.2077, 0, 0.1244], ["S", "4i", 0.3344, 0, 0.4588]], "relaxed_in": "r²SCAN+rVV10", "starting_structure": "a calculated one from the Alexandria database"}, "ground_state": {"method": "r²SCAN+rVV10", "program": "dft", "energy_above_hull_meV_per_atom": 144, "magnetic_order": "antiferromagnetic", "kind_of_order_is_decided_in_this_method": false}, "notes_on_the_results": {"notes": ["In the calculated order, spins are parallel out to 3.08 Å, and opposed in all of the Co–Co pairs at 6.09 Å and in none at 6.17 Å. The real crystal's pattern can be another.", "It isn't an altermagnet, since a translation takes one spin's atoms to the other's, which makes the two spins' bands the same at every k-point. None of the orders that were searched is one.", "The remaining notes are on the crystal's structure and ground state.", "The magnetic order is undecided, since the lowest states are too close to rank with confidence."]}}